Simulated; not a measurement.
{"conductor": "Al (fcc)", "boundary": "Σ9 (771)/(-5-57)[1-10] asymmetric tilt boundary", "disorientation_deg": 38.9, "series": ["The resistance of grain boundaries in Al (fcc): the misorientation of the (114) twin, on other planes through [1-10]", "The resistance of the Σ9 (771)/(-5-57)[1-10] asymmetric tilt boundary in cubic conductors"], "method": "Landauer transmission at zero bias between two semi-infinite perfect crystals, from plane-wave PAW DFT in our DFT code, in r²SCAN, PBEsol and LAK (the meta-GGA of Lebeda, Aschebrock and Kümmel), all on one structure. The junction's potential comes from a slab of 124 atoms, with about 15 Å or more of each crystal, k-points that span 38 Å or more, a Gaussian smearing of 0.1 eV and no search for lower electronic states. Each crystal's potential comes from a bulk run of its own. The plane waves fade out smoothly around 300 eV in r²SCAN, 300 eV in PBEsol and 570 eV in LAK. The conductance per area, G, is averaged over the electrons' energies at 300 K, with the atoms at rest, and is summed over 678 inequivalent k-points in r²SCAN, which the program refined. With G₁ and G₂ the perfect crystals' ballistic conductances, the specific resistance is 1/G − (1/G₁ + 1/G₂)/2, a formula that takes the arriving electrons' directions to be randomised. 1 fΩ m² is 10⁻¹⁵ Ω m². In r²SCAN, PBEsol and LAK we left out the program's second self-consistent run, at 300 K and on refined k-points.", "structure_found_by": "The clean boundary is flat, ordered and at 0 K. 919 trials on interatomic potentials, ranked by the learned potential PET-MAD, proposed its forms. r²SCAN relaxed the best in a periodic bicrystal, whose boundaries are about 15 Å apart, and this is the lowest that ended soundly, or the simplest that ties with it. It was then set between two perfect crystals at r²SCAN's lattice, which were held at the offset of that bicrystal's grains, and r²SCAN relaxed the 21 Å between them again, in a slab with about 7 Å or more of each.", "tests": "On 15 ordered grain boundaries in 11 conductors, 25 Å of each crystal in the slab changed the resistance by at most 0.5%. Relaxing a region about 10 Å thicker around each of those boundaries changed its resistance by at most 2%. As a second code, SIESTA with TBtrans repeated 200 of our smaller ordered boundaries in PBEsol, on the same structures and by the same formula. Of those, 95 had a guest, and 183 were drawn at random. It gave no result on 2 more. Our DFT code's whole resistance differed from SIESTA's by a median 1.3%, and by at most 20%.", "lab_check": "This method missed its lab check. As a share of what measured polycrystals show for each boundary crossed, which is itself uncertain by up to twofold, the median resistance of clean coincidence boundaries was about 90% in Al, 20% in Cu and 20% in Ni. Against less certain measurements it was about 50% in Au and 80% in Mo. Aluminium's coherent twin resisted 9 times as much as in its one measurement, in each of two programs. Earlier studies by this method missed too, as real boundaries in bulk metals resisted more than the calculated ones.", "results": {"r²SCAN": {"specific_resistance_fOhm_m2": 0.444, "conductance_per_fOhm_m2": 0.8575, "perfect_crystal's_ballistic_conductance_per_fOhm_m2": {"lower grain": 1.37, "upper grain": 1.4}, "percent_of_channels_reflected": {"lower grain": 37.3, "upper grain": 38.8}, "percent_that_must_reflect_for_want_of_a_channel_at_the_same_wavevector_of_this_cell": {"lower grain": 6.0, "upper grain": 8.0}, "program's_estimate_of_the_k_sum's_error_in_the_conductance_percent": 0.5}, "PBEsol": {"specific_resistance_fOhm_m2": 0.385, "conductance_per_fOhm_m2": 0.9367, "perfect_crystal's_ballistic_conductance_per_fOhm_m2": {"lower grain": 1.45, "upper grain": 1.48}, "percent_of_channels_reflected": {"lower grain": 35.5, "upper grain": 36.6}, "percent_that_must_reflect_for_want_of_a_channel_at_the_same_wavevector_of_this_cell": {"lower grain": 6.0, "upper grain": 7.0}, "program's_estimate_of_the_k_sum's_error_in_the_conductance_percent": 0.6}, "LAK": {"specific_resistance_fOhm_m2": 0.46, "conductance_per_fOhm_m2": 0.8355, "perfect_crystal's_ballistic_conductance_per_fOhm_m2": {"lower grain": 1.34, "upper grain": 1.38}, "percent_of_channels_reflected": {"lower grain": 37.5, "upper grain": 39.3}, "percent_that_must_reflect_for_want_of_a_channel_at_the_same_wavevector_of_this_cell": {"lower grain": 6.0, "upper grain": 8.0}, "program's_estimate_of_the_k_sum's_error_in_the_conductance_percent": 0.6}}, "range_across_methods_as_percent_of_their_mean": 17.4, "resistivity_that_one_such_boundary_across_a_line_every_10_nm_would_add_uOhm_cm": {"r²SCAN": 4.44, "PBEsol": 3.85, "LAK": 4.6}, "copper_calculated_likewise": {"boundary": "Σ9 (771)/(-5-57)[1-10] asymmetric tilt boundary", "specific_resistance_fOhm_m2": {"r²SCAN": 0.21, "PBEsol": 0.207, "LAK": 0.217}, "this_boundary's_over_that": {"r²SCAN": 2.1, "PBEsol": 1.9, "LAK": 2.1}}, "the_boundary": {"about": "In r²SCAN, for the clean boundary in the periodic bicrystal. A bond joins atoms within 3.41 Å. An atom is disturbed if its neighbours lie, as a root mean square, over a tenth of the shortest bond from their places in either grain.", "lattice_constants_A": [3.995, 3.995, 3.995], "energy_J_m2": 0.592, "excess_volume_A3_per_A2": 0.45, "repeat's_area_A2": 39.7, "the_boundary's_plane_is": "no mirror or glide plane", "disturbed_atoms_per_nm2": 30.2, "net_bonds_missing_per_nm2": 20.2, "shortest_distances_A": {"bicrystal": {"Al–Al": 2.57}, "bulk": {"Al–Al": 2.82}}}, "its_electrons": {"method": "r²SCAN", "percent_reflected_at_0.15_eV_below_the_Fermi_level_at_it_and_0.15_eV_above": [36, 38, 37]}, "structure": {"repeat_in_the_plane_A": [[2.8246, 0.0, 0.0], [1.4123, 14.0524, 0.0]], "lower_crystal": {"fills_the_heights_below_A": 4.237, "vectors_A": [[-2.8246, 0.0, 0.0], [-1.4123, -14.0524, 0.0], [0.0, -3.9744, 0.4015]], "atoms_A": [["Al", 2.118, 7.026, 7.248]]}, "atoms_between_A": [["Al", 2.118, 6.759, 4.447], ["Al", 2.118, 2.77, 4.843], ["Al", 3.531, 12.839, 5.252], ["Al", 3.531, 8.879, 5.669], ["Al", 0.706, 4.914, 6.045], ["Al", 0.706, 0.913, 6.446], ["Al", 2.118, 10.996, 6.871], ["Al", 2.118, 7.045, 7.268], ["Al", 2.118, 3.056, 7.618], ["Al", 3.531, 13.108, 8.06], ["Al", 3.531, 9.158, 8.492], ["Al", 0.706, 5.213, 8.85], ["Al", 0.706, 1.194, 9.241], ["Al", 2.118, 11.252, 9.715], ["Al", 2.118, 7.345, 10.111], ["Al", 2.118, 3.349, 10.363], ["Al", 3.531, 13.389, 10.85], ["Al", 3.531, 9.401, 11.37], ["Al", 0.706, 5.537, 11.673], ["Al", 0.706, 1.487, 12.045], ["Al", 2.118, 11.555, 12.558], ["Al", 2.118, 3.651, 13.042], ["Al", 2.118, 7.508, 13.125], ["Al", 3.531, 13.704, 13.623], ["Al", 3.531, 9.737, 14.162], ["Al", 0.706, 5.535, 14.714], ["Al", 2.118, 3.046, 15.541], ["Al", 0.706, 0.655, 15.776], ["Al", 3.531, 12.252, 16.038], ["Al", 2.118, 9.871, 16.519], ["Al", 3.531, 7.503, 16.763], ["Al", 2.118, 5.128, 17.276], ["Al", 0.706, 2.663, 17.846], ["Al", 2.118, 0.221, 18.153], ["Al", 2.118, 11.871, 18.501], ["Al", 3.531, 9.465, 18.917], ["Al", 2.118, 7.073, 19.271], ["Al", 0.706, 4.67, 19.721], ["Al", 2.118, 2.221, 20.191], ["Al", 2.118, 13.848, 20.545], ["Al", 3.531, 11.441, 20.925], ["Al", 2.118, 9.028, 21.324], ["Al", 0.706, 6.633, 21.717], ["Al", 2.118, 4.215, 22.142], ["Al", 0.706, 1.79, 22.571], ["Al", 3.531, 13.423, 22.953], ["Al", 2.118, 11.01, 23.345], ["Al", 3.531, 8.6, 23.749], ["Al", 2.118, 6.193, 24.14], ["Al", 0.706, 3.779, 24.556]], "upper_crystal": {"fills_the_heights_above_A": 24.763, "vectors_A": [[2.8246, 0.0, 0.0], [1.4123, 14.0524, 0.0], [-1.4123, -2.413, 0.4015]], "atoms_A": [["Al", 3.531, 6.612, 21.752]]}}, "run_times": ["r²SCAN relaxation between two leads, in our DFT code (84 atoms): 11 s on one H100.", "r²SCAN transmission in our DFT code (124 atoms): 67 s on one H100.", "PBEsol transmission in our DFT code (124 atoms): 56 s on one H100.", "LAK transmission in our DFT code (124 atoms): 105 s on one H100."]}